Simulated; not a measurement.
{"formula": "C13H15O4P", "space_group": "P2_1", "property": "effective masses", "method": {"name": "r²SCAN+rVV10 without spin–orbit coupling or phonons, as the bare bands' conductivity masses, averaged over each edge's carriers at 300 K", "program": "The DFT code and BoltzTraP2 26.3.1"}, "notes": ["A carrier's mass is the harmonic mean over directions.", "The distance to the next band is the least at one k-point, among the states within 0.1 eV of the edge.", "A density-of-states mass gives the effective density of states at 300 K, and can lie under the conductivity mass where a band isn't parabolic.", "Values are capped at 50 mₑ. A heavier mass is only rough, and the interpolation's noise can make it far too light.", "Coordinates of k are in the reciprocal axes of the conventional cell.", "The remaining notes are on the crystal's structure and ground state.", "In a crystal of molecules, the gap in r²SCAN+rVV10 was typically 35 to 45% narrower than by G₀W₀ in our tests."], "values": {"electron_mass_mₑ": 4.1, "electron_masses_by_direction_mₑ": {"along b": 1.6, "at 2° from a": 8.7, "at 2° from the normal to the ab plane": "over 50"}, "electron_density_of_states_mass_mₑ": 4.5, "effective_density_of_conduction_states_at_300_K_per_cm3": 2.4e+20, "conduction_bottom_at": "zone-boundary point k = (0, 0, 0.5)", "distance_to_the_next_conduction_band_eV": 0.12, "hole_mass_mₑ": 12, "hole_masses_by_direction_mₑ": {"at 2° from the normal to the ab plane": 9.2, "along b": 14, "at 2° from a": 16}, "hole_density_of_states_mass_mₑ": 8.2, "effective_density_of_valence_states_at_300_K_per_cm3": 5.9e+20, "valence_top_at": "zone-boundary point k = (0.5, 0, −0.5)", "distance_to_the_next_valence_band_eV": 0.0}, "structure": {"cell": {"a": 7.974, "b": 6.075, "c": 12.285, "beta": 95.54}, "sites": [["C", "2a", 0.0295, 0, 0.1841], ["C", "2a", 0.0698, 0.2081, 0.3642], ["C", "2a", 0.0998, 0.0184, 0.3022], ["C", "2a", 0.132, 0.2255, 0.4721], ["C", "2a", 0.1534, 0.5799, 0.8383], ["C", "2a", 0.1942, 0.8493, 0.3519], ["C", "2a", 0.2306, 0.0557, 0.524], ["C", "2a", 0.2618, 0.8637, 0.4622], ["C", "2a", 0.2992, 0.0729, 0.6344], ["C", "2a", 0.3614, 0.6937, 0.514], ["C", "2a", 0.3968, 0.9046, 0.6806], ["C", "2a", 0.4275, 0.7131, 0.6205], ["C", "2a", 0.4585, 0.1024, 0.849], ["H", "2a", -0.0051, 0.3416, 0.3266], ["H", "2a", 0.036, 0.8277, 0.1589], ["H", "2a", 0.0454, 0.4766, 0.0771], ["H", "2a", 0.1059, 0.3714, 0.5185], ["H", "2a", 0.1633, 0.758, 0.8302], ["H", "2a", 0.2049, 0.5352, 0.9208], ["H", "2a", 0.2314, 0.5054, 0.7801], ["H", "2a", 0.2172, 0.7008, 0.306], ["H", "2a", 0.2742, 0.2204, 0.6796], ["H", "2a", 0.3277, 0.1303, 0.8644], ["H", "2a", 0.4138, 0.2041, 0.1613], ["H", "2a", 0.3862, 0.547, 0.468], ["H", "2a", 0.4657, 0.5726, 0.074], ["H", "2a", 0.5071, 0.5849, 0.6592], ["H", "2a", 0.5097, 0.2427, 0.8078], ["P", "2a", 0.1558, 0.1466, 0.0928], ["O", "2a", 0.1018, 0.0892, 0.9763], ["O", "2a", 0.1472, 0.398, 0.1186], ["O", "2a", 0.3458, 0.0847, 0.1235], ["O", "2a", 0.472, 0.9067, 0.7853]], "relaxed_in": "r²SCAN+rVV10", "starting_structure": "a measured one from the Crystallography Open Database"}, "ground_state": {"method": "r²SCAN+rVV10", "program": "dft", "energy_above_hull_meV_per_atom": 132, "magnetic_order": "none"}, "notes_on_the_results": {"notes": ["Electrons, whose edge lies at the zone-boundary point k = (0, 0, 0.5): 1.62 mₑ along b, 8.71 at 2° from a and 150 at 2° from the normal to the ab plane, with a harmonic mean of 4.06. Their density-of-states mass, with all bands and valleys, is 4.48 mₑ. At the edge's own wavevector, the next band lies 0.25 eV higher. Among the states within 0.1 eV of the edge, that vertical distance falls to about 0.12 eV.", "The remaining notes are on the crystal's structure and ground state.", "Its volume ends 5% smaller than in the measured structure from which it began. The calculation leaves out thermal and zero-point expansion."], "on_the_method": {"known_error": "We have no test on crystals of molecules or on bands as narrow as its electrons' and holes', whose masses depend strongly on the functional, and whose real carriers often hop as small polarons."}}, "run_times": {"this_property": ["r²SCAN+rVV10 single point with band energies, 4 runs (66 atoms, 18 k-points): from 25 s (bands at 33 k-points) to 2.1 min (bands at 320 k-points) on 16 vCPUs, summing to 5.6 min.", "BoltzTraP2, band interpolation and Boltzmann transport (66 atoms, 4 bands, 172 irreducible k-points): 3 s on 4 vCPUs (AMD EPYC).", "Together these used 90 vCPU-minutes."]}}